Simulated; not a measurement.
{"formula": "V2Pt9Au", "space_group": "P4/mmm", "property": "Bader charges", "method": {"name": "r²SCAN, with Bader's analysis of the density", "program": "our DFT code", "known_error": "In our tests on over 100 crystals, our DFT code's and VASP's mean charges of an element differed by 0.01 e in the median, and by about 0.3 e at most, in perchlorates, where our DFT code's match a calculation with all the electrons."}, "notes": ["Sites are numbered by element in the order of the structure's list, and are given only where an element's atoms differ by 0.05 e or more.", "A Bader charge is not an oxidation state: in a salt it's usually smaller, and in an alloy it also counts how the atoms share the space.", "Our own script averages the atoms' charges, and gives any maximum of the density on a bond between two like atoms of a non-metal or metalloid to those atoms.", "Electrons between the atoms, as in an electride, count as an atom's unless the density has a maximum there.", "The values leave out spin–orbit coupling.", "The remaining notes are on the crystal's structure and ground state.", "r²SCAN can give a metal moments that are too large, or that the real one lacks, and can choose the wrong order."], "structure": {"cell": {"a": 3.904, "c": 11.903}, "sites": [["V", "2g", 0, 0, 0.3293], ["Pt", "1c", 0.5, 0.5, 0], ["Pt", "2e", 0, 0.5, 0.5], ["Pt", "2h", 0.5, 0.5, 0.339], ["Pt", "4i", 0, 0.5, 0.1779], ["Au", "1a", 0, 0, 0]], "relaxed_in": "r²SCAN", "starting_structure": "a calculated one from the Alexandria database"}, "values": {"mean_charges_e": {"V": 1.44, "Pt": -0.32, "Au": -0.01}, "charges_of_unlike_sites_e": {"Pt1": -0.08, "Pt2": -0.43, "Pt3": -0.4, "Pt4": -0.28}, "mean_basin_volumes_Å3": {"V": 9.0, "Pt": 16.4, "Au": 16.0}}, "ground_state": {"method": "r²SCAN", "program": "our DFT code", "energy_above_hull_meV_per_atom": 9, "magnetic_order": "antiferromagnetic"}, "run_times": {"this_property": ["Our DFT code, r²SCAN single point with Bader charges (12 atoms, 486 k-points, spin-polarised): 98 s on 16 vCPUs (Intel Xeon)."]}}